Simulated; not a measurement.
{"material": "amorphous HfSiO₄ on GaN", "family": "amorphous insulators on GaN and silicon carbide", "design": {"channel": "GaN", "host": "Si", "guest": "Hf", "share": 0.5, "nitrogen": 0}, "what": "one cell of amorphous HfSiO₄", "formula": "Hf18O72Si18", "method": "Quenched from the melt with the learned potential PET-MAD, which also gave the vibrations, and relaxed with its cell in r²SCAN (our DFT code). The gap with vibrations is from one snapshot, so its difference from the gap at rest is noisy. A gap is at Γ. It passes over one filled level for every 20 anions, and up to as many empty ones that are spread over fewer than ten atoms. The optical permittivity is from r²SCAN in VASP.", "check_against_measurements": {"summary": "Barriers for holes were compared with 18 photoemission values from three groups, mostly of simple oxides on GaN. A change of insulator within one group's values was 0.63 eV off, against 1.03 eV for predicting no change, but among the metal oxides alone it was hardly better than predicting no change. Barriers for electrons failed the same check (1.6 eV off, no better than no change), and oxynitrides, the interface's own dipole and the other properties are unchecked.", "properties": {"barrier for holes": {"bar": "missed, with an error in a change of 0.63 eV, where 0.5 was allowed and predicting no change gives 1.03", "least_change_taken_as_resolved": "0.65 eV"}}, "failed": {"barrier for electrons": "an error in a change of 1.63 eV, against a bar of 0.50 and 1.60 for predicting no change"}}, "known_limit": "Against 12 measured cases on GaN and SiC, ten of this method's conduction edges were within about 0.8 eV, as often high as low. MgO's was about 3 eV too low, and that of an oxide of Al and Ti 1.5 eV too high. So a change in the barrier for electrons between insulators was no better than predicting none.", "caveats": ["By our own rule, a cell is partly crystallised if its cations' strongest Bragg peak is over half a perfect crystal's. Glassy ones have 0.15 to 0.4 of it, and some lie between.", "The hybrid's gaps of these glasses can miss those of real films by about 2 eV either way. Silica's is 9.9 eV against a measured 8.9 (Afanas'ev and Stesmans, 2000), and MgO's barriers on GaN are 2.3 eV for holes and 0.1 for electrons, against a measured 1.2 and 2.8 (Supardan and colleagues, 2019)."], "quench_ps": 13.8, "partly_crystallised": false, "density_g_cm3": 5.346, "optical_permittivity_zz": 2.984, "gap_ev": {"r2scan": 4.595, "hse06": 5.737, "dielectric_dependent_pbe0": 7.352, "dielectric_dependent_pbe0_with_vibrations": 7.455}, "cations": {"Hf": {"anions_around": 5.722, "median_bond_angstrom": 2.074}, "Si": {"anions_around": 4.0, "median_bond_angstrom": 1.624}}, "largest_force_left_ev_angstrom": 0.027, "structure_from_learned_potential": {"lattice_angstrom": [[11.556, 0.0, 0.0], [0.0, 11.556, 0.0], [0.0, 0.0, 11.556]], "sites_fractional": [["O", 0.2681, 0.1449, 0.0399], ["O", 0.9232, 0.7431, 0.0287], ["Hf", 0.9697, 0.0199, 0.8118], ["O", 0.0111, 0.7874, 0.2601], ["O", 0.0038, 0.4538, 0.6683], ["O", 0.3468, 0.5648, 0.9101], ["O", 0.0762, 0.0686, 0.1373], ["O", 0.7297, 0.7014, 0.9199], ["O", 0.4205, 0.2662, 0.5832], ["Si", 0.7708, 0.176, 0.6788], ["O", 0.0254, 0.273, 0.46], ["Si", 0.9436, 0.8254, 0.3756], ["O", 0.4169, 0.5929, 0.688], ["O", 0.9259, 0.685, 0.8058], ["O", 0.4715, 0.0597, 0.4469], ["O", 0.8514, 0.7222, 0.4022], ["O", 0.9274, 0.1612, 0.278], ["O", 0.5234, 0.2839, 0.8795], ["Si", 0.6145, 0.4555, 0.3826], ["O", 0.8283, 0.0579, 0.7127], ["O", 0.3267, 0.1902, 0.7854], ["O", 0.7665, 0.2704, 0.7893], ["Si", 0.5558, 0.569, 0.6924], ["Hf", 0.0216, 0.2941, 0.6394], ["Si", 0.3207, 0.2807, 0.6804], ["Hf", 0.7166, 0.9967, 0.9688], ["O", 0.0229, 0.5139, 0.179], ["O", 0.983, 0.2761, 0.0791], ["Si", 0.1162, 0.9355, 0.553], ["O", 0.7067, 0.5534, 0.4198], ["Si", 0.7532, 0.6526, 0.3291], ["Si", 0.8586, 0.7545, 0.9074], ["Si", 0.1734, 0.0356, 0.0408], ["Hf", 0.7555, 0.4344, 0.1589], ["Hf", 0.6421, 0.3856, 0.8385], ["O", 0.483, 0.482, 0.4282], ["O", 0.6657, 0.8681, 0.0647], ["O", 0.1934, 0.6039, 0.7452], ["O", 0.3064, 0.4069, 0.7413], ["Hf", 0.2854, 0.7571, 0.4474], ["O", 0.1061, 0.0157, 0.9215], ["O", 0.8556, 0.1068, 0.9545], ["Si", 0.5024, 0.907, 0.8234], ["Hf", 0.5583, 0.1997, 0.5036], ["O", 0.5431, 0.6143, 0.0449], ["O", 0.4777, 0.8895, 0.6878], ["O", 0.8521, 0.2506, 0.5873], ["Hf", 0.8895, 0.273, 0.922], ["Hf", 0.8499, 0.2542, 0.399], ["O", 0.5334, 0.1696, 0.27], ["Hf", 0.035, 0.6768, 0.1328], ["O", 0.9936, 0.2017, 0.7876], ["O", 0.0891, 0.5846, 0.9736], ["Hf", 0.5711, 0.8476, 0.2021], ["O", 0.2364, 0.9177, 0.0851], ["O", 0.1463, 0.0527, 0.4771], ["O", 0.6273, 0.9711, 0.8324], ["O", 0.6188, 0.6745, 0.63], ["Si", 0.3153, 0.5436, 0.774], ["Si", 0.5943, 0.675, 0.9297], ["O", 0.4524, 0.265, 0.0949], ["O", 0.2973, 0.3542, 0.3702], ["O", 0.0387, 0.8419, 0.4778], ["O", 0.5805, 0.0991, 0.0384], ["O", 0.6087, 0.451, 0.2428], ["O", 0.0538, 0.9702, 0.6724], ["Si", 0.3565, 0.4842, 0.3676], ["Hf", 0.3099, 0.3005, 0.1907], ["O", 0.6952, 0.2662, 0.1348], ["O", 0.0072, 0.4028, 0.8925], ["O", 0.6407, 0.732, 0.3038], ["O", 0.4486, 0.7816, 0.4465], ["O", 0.4107, 0.7599, 0.1444], ["Si", 0.0247, 0.1878, 0.1855], ["O", 0.7318, 0.1232, 0.4264], ["Hf", 0.3706, 0.5923, 0.0771], ["Hf", 0.5641, 0.8209, 0.5611], ["O", 0.2173, 0.6938, 0.1258], ["Hf", 0.0854, 0.4287, 0.0496], ["O", 0.4132, 0.989, 0.8915], ["Hf", 0.4114, 0.1554, 0.9304], ["O", 0.7988, 0.6, 0.2071], ["O", 0.5862, 0.5653, 0.8359], ["O", 0.2519, 0.4057, 0.066], ["O", 0.8424, 0.3806, 0.2909], ["Si", 0.5751, 0.2017, 0.137], ["O", 0.873, 0.9464, 0.3697], ["O", 0.6554, 0.3312, 0.4362], ["Si", 0.7404, 0.9855, 0.3938], ["O", 0.6898, 0.9153, 0.5038], ["O", 0.6029, 0.4387, 0.6744], ["O", 0.1347, 0.2611, 0.2423], ["O", 0.5118, 0.7778, 0.8833], ["O", 0.2492, 0.8335, 0.3032], ["O", 0.3129, 0.1442, 0.3016], ["O", 0.2324, 0.8595, 0.5714], ["Hf", 0.1847, 0.2087, 0.4242], ["O", 0.1987, 0.263, 0.6017], ["O", 0.3719, 0.4869, 0.2241], ["Hf", 0.0397, 0.5593, 0.8038], ["O", 0.6369, 0.1649, 0.6451], ["O", 0.7697, 0.4055, 0.97], ["O", 0.4357, 0.9603, 0.232], ["Si", 0.2819, 0.8174, 0.1694], ["O", 0.2777, 0.5854, 0.419], ["O", 0.6641, 0.968, 0.2798], ["Si", 0.4357, 0.0719, 0.3123], ["O", 0.8544, 0.8938, 0.8823]]}, "structure_after_r2scan": {"lattice_angstrom": [[11.259, -0.183, 0.417], [-0.183, 11.829, 0.103], [0.417, 0.103, 11.377]], "sites_fractional": [["O", 0.2865, 0.1303, 0.0363], ["O", 0.919, 0.7377, 0.0209], ["Hf", 0.98, 0.0305, 0.8208], ["O", 0.0025, 0.7807, 0.2511], ["O", 0.9941, 0.4589, 0.6577], ["O", 0.3366, 0.5682, 0.9004], ["O", 0.0835, 0.0644, 0.1419], ["O", 0.7135, 0.732, 0.9308], ["O", 0.4218, 0.2839, 0.5893], ["Si", 0.7584, 0.1742, 0.7057], ["O", 0.026, 0.2715, 0.4646], ["Si", 0.9344, 0.8317, 0.3666], ["O", 0.4263, 0.5777, 0.6758], ["O", 0.9123, 0.6809, 0.799], ["O", 0.4686, 0.0809, 0.45], ["O", 0.8305, 0.7356, 0.4065], ["O", 0.9299, 0.1631, 0.28], ["O", 0.5149, 0.3099, 0.8777], ["Si", 0.6213, 0.4471, 0.3808], ["O", 0.8139, 0.0651, 0.7554], ["O", 0.3193, 0.1952, 0.7881], ["O", 0.7583, 0.274, 0.8086], ["Si", 0.5704, 0.5723, 0.6769], ["Hf", 0.0131, 0.3005, 0.6452], ["Si", 0.3099, 0.2871, 0.6855], ["Hf", 0.7183, 0.9886, 0.9611], ["O", 0.9869, 0.4852, 0.1437], ["O", 0.0044, 0.267, 0.0707], ["Si", 0.1069, 0.9386, 0.5444], ["O", 0.7148, 0.5435, 0.4182], ["Si", 0.7513, 0.6513, 0.3306], ["Si", 0.8549, 0.7581, 0.9023], ["Si", 0.1834, 0.0263, 0.0413], ["Hf", 0.7885, 0.4395, 0.1559], ["Hf", 0.6481, 0.4064, 0.8428], ["O", 0.4869, 0.4799, 0.4275], ["O", 0.6545, 0.9012, 0.1007], ["O", 0.1936, 0.606, 0.7276], ["O", 0.2828, 0.4078, 0.747], ["Hf", 0.284, 0.7521, 0.4541], ["O", 0.1177, 0.0128, 0.9214], ["O", 0.8596, 0.1016, 0.9715], ["Si", 0.4982, 0.8976, 0.8133], ["Hf", 0.559, 0.1999, 0.5256], ["O", 0.5306, 0.6067, 0.0347], ["O", 0.4805, 0.8743, 0.6759], ["O", 0.8434, 0.2414, 0.6006], ["Hf", 0.8766, 0.2676, 0.9412], ["Hf", 0.8526, 0.2502, 0.4063], ["O", 0.5725, 0.1431, 0.2438], ["Hf", 0.0049, 0.6595, 0.1312], ["O", 0.9924, 0.2049, 0.7953], ["O", 0.0851, 0.5835, 0.9598], ["Hf", 0.549, 0.8399, 0.2316], ["O", 0.2337, 0.9065, 0.0877], ["O", 0.1511, 0.0519, 0.4654], ["O", 0.6317, 0.9393, 0.8312], ["O", 0.6259, 0.6781, 0.6015], ["Si", 0.3111, 0.543, 0.7651], ["Si", 0.581, 0.6818, 0.9218], ["O", 0.4766, 0.2772, 0.1065], ["O", 0.2938, 0.3612, 0.3774], ["O", 0.0193, 0.856, 0.4723], ["O", 0.5915, 0.1167, 0.0034], ["O", 0.629, 0.4426, 0.2383], ["O", 0.0437, 0.9818, 0.6662], ["Si", 0.3584, 0.4878, 0.3741], ["Hf", 0.3253, 0.3171, 0.1942], ["O", 0.7299, 0.2661, 0.0997], ["O", 0.0053, 0.3989, 0.8786], ["O", 0.6339, 0.7065, 0.2882], ["O", 0.4504, 0.7864, 0.4304], ["O", 0.4005, 0.7552, 0.1504], ["Si", 0.037, 0.1847, 0.1834], ["O", 0.7284, 0.1181, 0.4345], ["Hf", 0.3556, 0.5884, 0.0716], ["Hf", 0.5801, 0.8259, 0.5404], ["O", 0.199, 0.6822, 0.1271], ["Hf", 0.0943, 0.4262, 0.0212], ["O", 0.4156, 0.9945, 0.869], ["Hf", 0.4223, 0.1552, 0.9148], ["O", 0.8273, 0.6068, 0.2127], ["O", 0.5983, 0.5847, 0.82], ["O", 0.2619, 0.417, 0.0673], ["O", 0.8458, 0.3722, 0.2962], ["Si", 0.5985, 0.2044, 0.1151], ["O", 0.865, 0.9489, 0.3472], ["O", 0.6534, 0.3253, 0.4392], ["Si", 0.7435, 0.982, 0.4218], ["O", 0.7254, 0.9239, 0.5517], ["O", 0.6276, 0.4486, 0.6704], ["O", 0.1472, 0.2543, 0.2423], ["O", 0.4863, 0.7737, 0.8854], ["O", 0.2319, 0.8139, 0.3101], ["O", 0.3387, 0.1672, 0.2987], ["O", 0.2159, 0.8575, 0.5688], ["Hf", 0.1893, 0.2098, 0.4248], ["O", 0.193, 0.2605, 0.6057], ["O", 0.376, 0.4947, 0.2278], ["Hf", 0.0304, 0.5607, 0.7915], ["O", 0.6221, 0.1583, 0.6743], ["O", 0.7775, 0.4313, 0.9669], ["O", 0.4279, 0.9635, 0.2501], ["Si", 0.264, 0.8022, 0.1713], ["O", 0.2788, 0.5835, 0.4323], ["O", 0.6295, 0.9217, 0.3653], ["Si", 0.4504, 0.0818, 0.3095], ["O", 0.8676, 0.8944, 0.8837]]}, "run_times": ["r²SCAN and HSE06 on the channel's crystal in our DFT code (4 atoms): 11 s on 16 vCPUs (Intel Xeon).", "melt, quench and vibrations of the glass with PET-MAD, 6 runs (108 atoms): 848 to 2,033 s each on 4 vCPUs (AMD EPYC, Intel Xeon).", "r²SCAN relaxation of the glass in our DFT code, 6 runs (108 atoms): 125 to 521 s each on 16 vCPUs (AMD EPYC, Intel Xeon).", "levels of the glass in our DFT code, once with HSE06 and twice with dielectric-dependent PBE0, 6 runs (108 atoms): 339 to 556 s each on 16 vCPUs (AMD EPYC).", "melt and quench of the insulator on the channel with PET-MAD, 10 runs (291 atoms): 788 to 2,720 s each on 16 vCPUs (AMD EPYC, Intel Xeon).", "r²SCAN relaxation of the stack in our DFT code, 10 runs (381 atoms): 470 to 856 s each on 16 vCPUs (AMD EPYC)."]}